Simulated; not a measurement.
{"property": "capture of carriers at a defect's level", "host": "SiGe, ordered as zinc blende (the real alloy is random)", "formula": "SiGe", "space_group": "F-43m", "defect": "Mn on a site of Si", "symbol": "Mn_Si", "level": "(-1/-2)", "series": ["Capture at the levels of Mn_Si in SiGe, ordered as zinc blende (the real alloy is random)", "Capture at the (-1/-2) level of Mn_Si in SiGe, ordered as zinc blende (the real alloy is random), alone and with a neighbouring defect", "Capture at the (-1/-2) level of defects on a site of Si in SiGe, ordered as zinc blende (the real alloy is random)", "Capture at the (-1/-2) level of Mn on a group-IV site, in several hosts"], "method": "Every value is calculated by DFT, and not measured, in our plane-wave PAW DFT code. Each is under its method's name: the screened hybrid HSE06; DD-r²SCAN, which is r²SCAN with a share of 1/ε∞ = 0.081 of unscreened exact exchange; the middle-range hybrid HISS; or plain r²SCAN, whose gap is too narrow. The cell has 216 sites, on r²SCAN's lattice, with a shifted 2×2×2 k-mesh and smooth cutoffs centred on 360 eV (HSE06 and HISS) and 480 eV (DD-r²SCAN and r²SCAN). The defect's runs and the band edges take large frozen cores for Ge. Each charge's start came from a search of many sites, shapes and spins in r²SCAN and HSE06. HSE06 relaxed those starts. To find two states that a downhill path joins, one charge's structure is then given the other charge and relaxed. Each method relaxed both states at those spins, and followed each along the line through the minima, with closed shells kept unpolarised. Lower electronic states were searched for at both minima's structures, and not at the other points. The points take a looser SCF tolerance than the default, which moved a test's energy by under 0.2 meV. Where the carrier leaves its orbital on the defect, the difference of the two curves is extended as a straight line. Levels have Kumagai and Oba's correction (Phys. Rev. B 89, 195205), and count from that method's own band edges. Cross-sections follow Alkauskas, Yan and Van de Walle (Phys. Rev. B 90, 075202), on each method's anharmonic curves. All take HSE06's electron–phonon coupling with the bands within 26 meV of the edge, uncorrected for the cell's charge, and a point charge's Sommerfeld factor at HSE06's harmonic mean mass. That analysis is by our own code. There is no spin–orbit coupling, dispersion term, vibrational entropy or narrowing of the gap by vibrations.", "lab_check": {"result": "This kind missed most of the marks that were set before it was compared with measurements. Only its levels passed. The figures are HSE06's, mostly for Si, Ge and GaN, and no gate oxide or silicon nitride was checked.", "levels": "Passed in HSE06 and DD-r²SCAN, and missed in the other two. 55 of 57 were found, and missed by 0.13 eV on average (10% of the gap), and by up to 0.67. DD-r²SCAN's missed by 0.13, HISS's by 0.18 and r²SCAN's by 0.28. Differences within a host missed by 0.14 eV, which is 90% of their mean size, though those over 0.2 eV had the right sign in 93% of pairs. The only three in oxides (Ga₂O₃ and ZnO) were all about 0.4 eV too shallow (34 to 71% of their depth). HSE06's gaps of GaN and AlN are 8% too narrow, and the other hybrids' 5 to 16% too wide. Oxides' gaps may be further off.", "relaxation_energies": "Missed. 20 were too large by 0.17 eV on average (53% of the measured mean), as an offset and not a factor, and the other hybrids' were larger still. In GaN about 0.07 eV of that comes from how the measured ones are defined. Changes within a host were good to 28%, and those over 0.1 eV had the right sign in 96% of pairs. Ten phonon energies were 37% too low, largely as they leave out the ions beyond the cell.", "light": "Missed. All 16 energies were too low, by 0.45 eV on average (17%; DD-r²SCAN's missed by 12% and HISS's by 11%) and by up to 1.3 in ZnO, though changes over 0.2 eV within a host all had the right sign. Ten widths in GaN were within 11% on average, but their order was unreliable.", "cross_sections": "Missed badly. 30 of 44 got a value. The 16 that release under three times their relaxation energy were off by a median factor of 10, and by up to 10⁵. The other 14 were off by a median factor of about 6,000, and by up to 10¹⁰ or more, nearly all too low, as were all 7 at attractive centres.", "barriers": "Missed. The cross-sections' own had a value for only 11, which missed by 0.02 eV on average, or as much as their size. Of the 16 classical barriers on the curves, 8 were under 0.1 eV, and the rest were 0.12 to 2.3 eV. So a high barrier or a small cross-section here doesn't show that the real capture is slow."}, "known_error": "A random sample, of 69 levels of 25 defects, was repeated in HSE06 in a cell about twice as large, at one k-point. In gaps over 2 eV the levels moved by 0.3% of the gap on average, the relaxation energies by 1.5% of their mean and the barriers by 5% of theirs. In narrower gaps those were 1.3%, 7% and 27%, the last mostly in a few cases. Cross-sections typically moved under twofold, but at worst by over 10⁵ (in Ge). By the later, fuller set of those repeats, about one in nine distances between the minima, and one in seven Huang–Rhys factors, moved by 10% or more. Searching 26 crossings in all coordinates changed their barriers by about 20% of their mean, and lowered 5 by over 0.1 eV. In a small cell, VASP's HSE06 repeated 172 sums of the two relaxation energies to 0.3% of their mean in the wider gaps, and to 0.5% in the narrower. In one more it ended in another electronic state, and was 55% higher. A barrier that rests on an extended curve is rough. Searching 47 defects again, with three times the random moves, found a state that was over 0.1 eV lower at 5 of their 154 stable charges (3%), all in oxides.", "definitions": "Q is the mass-weighted distance along the straight line from the higher charge's minimum (x = 0) to the lower's (x = 1). A charge's relaxation energy is its energy at the other's structure above its own minimum. Its phonon energy is from the cell's curvature along Q about that minimum, and its Huang–Rhys factor counts the phonons in its relaxation. A barrier on the curves is the least classical energy at which the two states meet, with the carrier at its band's edge. Tunnelling or a crossing off the line can make a real activation energy far lower, and a repulsive centre's field adds to it. Marcus's is (released − λ)²/4λ, for the mean relaxation energy λ, where the two are within twofold. A capture is inverted if it releases more than the final charge's relaxation energy. Light's energies are vertical ones, between the level and that band's edge. They're given where they lie in the gap and both charges keep the carrier on the defect, and don't show that it glows. A width is at half height, for a Gaussian. It takes one vibration along the line for all those in the cell, and so is narrower than they would give wherever soft and stiff ones both take part. A cross-section is for direct capture by many phonons alone, into one final structure, and is the coefficient over √(3kT/m), with the density-of-states mass. It leaves out capture through excited or hydrogen-like states, other vibrations, Auger capture and light, so a real one can be far larger. The carrier is taken to be in its band, though many oxides trap holes by themselves. A host's atom between the sites, with an empty site beside it, has sometimes just swung aside by about 1 Å, with its bonds whole. A small v is a vacancy.", "notes_with_values_in_HSE06_unless_they_name_another_method": ["Some of these results are doubtful; see the notes after them."], "band_gap_eV": {"HSE06": 1.09, "DD-r²SCAN": 1.1, "HISS": 1.35, "r²SCAN": 0.77}, "level_above_valence_band_eV": {"HSE06": 0.67, "DD-r²SCAN": 0.72, "HISS": 0.8, "r²SCAN": 0.63}, "distance_between_the_minima_u½Å": {"HSE06": 1.83, "DD-r²SCAN": 1.86, "HISS": 1.67, "r²SCAN": 1.76}, "longest_move_of_an_atom_Å": {"HSE06": 0.09, "DD-r²SCAN": 0.07, "HISS": 0.06, "r²SCAN": 0.07}, "states": [{"charge": -1, "net_spin_μB": 4, "structure_in_HSE06": "One Mn lies on a 4-fold site of Si, with 4 Ge at 2.46 to 2.49 Å.", "relaxation_energy_eV": {"HSE06": 0.08, "DD-r²SCAN": 0.08, "HISS": 0.12, "r²SCAN": 0.06}, "phonon_energy_meV": {"HSE06": 15, "DD-r²SCAN": 14, "HISS": 19, "r²SCAN": 13}, "Huang_Rhys_factor": {"HSE06": 5.4, "DD-r²SCAN": 5.6, "HISS": 6.3, "r²SCAN": 4.5}}, {"charge": -2, "net_spin_μB": 5, "structure_in_HSE06": "One Mn lies on a 4-fold site of Si, with 4 Ge at 2.46 Å.", "relaxation_energy_eV": {"HSE06": 0.09, "DD-r²SCAN": 0.08, "HISS": 0.13, "r²SCAN": 0.07}, "phonon_energy_meV": {"HSE06": 15, "DD-r²SCAN": 14, "HISS": 20, "r²SCAN": 14}, "Huang_Rhys_factor": {"HSE06": 6.1, "DD-r²SCAN": 5.9, "HISS": 6.4, "r²SCAN": 5.2}}], "electron_capture": {"reaction": "Mn_Si(-1) + e⁻ → Mn_Si(-2)", "centre": "repulsive", "energy_released_eV": {"HSE06": 0.42, "DD-r²SCAN": 0.38, "HISS": 0.55, "r²SCAN": 0.14}, "barrier_on_the_curves_eV": {"HSE06": 0.27, "DD-r²SCAN": 0.27, "HISS": 0.33, "r²SCAN": 0.02}, "Marcus's_barrier_eV": {"HSE06": 0.31, "DD-r²SCAN": 0.27, "HISS": 0.37, "r²SCAN": 0.02}, "emitted_light_eV": {"HSE06": 0.32, "DD-r²SCAN": 0.3, "HISS": 0.42, "r²SCAN": 0.07}, "its_width_at_0_K_eV": {"HSE06": 0.09, "DD-r²SCAN": 0.08, "HISS": 0.12}, "absorbed_light_that_frees_the_carrier_eV": {"HSE06": 0.5, "DD-r²SCAN": 0.46, "HISS": 0.67, "r²SCAN": 0.2}, "doubts_on_the_cross_section": "In HSE06 the capture releases over three times its relaxation energy, where one vibration gives far too little, and other routes usually take over.", "direct_multiphonon_cross_section_at_300_K_cm²": {"HSE06": 2.7e-21, "DD-r²SCAN": 3.7e-21, "HISS": 4.2e-22, "r²SCAN": 1.1e-18}, "its_range_among_the_hybrids_in_decades": 0.9, "in_HSE06": {"coupling_eV_per_u½Å": 0.0022, "coupling_taken_at": "Mn_Si(-1)", "Sommerfeld_factor_at_300_K": 0.045, "coefficient_at_300_K_cm³_per_s": 5.4e-14, "cross_section_cm²": {"150 K": 1e-23, "450 K": 4e-20}, "its_activation_energy_near_300_K_eV": 0.19}}, "hole_capture": {"reaction": "Mn_Si(-2) + h⁺ → Mn_Si(-1)", "centre": "attractive", "energy_released_eV": {"HSE06": 0.67, "DD-r²SCAN": 0.72, "HISS": 0.8, "r²SCAN": 0.63}, "barrier_rests_on_an_extended_curve_in": "HSE06, DD-r²SCAN, HISS and r²SCAN", "barrier_on_the_curves_eV": {"HSE06": 1.05, "DD-r²SCAN": 1.43, "HISS": 1.18, "r²SCAN": 2.16}, "Marcus's_barrier_eV": {"HSE06": 0.99, "DD-r²SCAN": 1.26, "HISS": 0.93, "r²SCAN": 1.23}, "emitted_light_eV": {"HSE06": 0.59, "DD-r²SCAN": 0.64, "HISS": 0.68, "r²SCAN": 0.57}, "its_width_at_0_K_eV": {"DD-r²SCAN": 0.07, "HISS": 0.11, "r²SCAN": 0.05}, "absorbed_light_that_frees_the_carrier_eV": {"HSE06": 0.77, "DD-r²SCAN": 0.8, "HISS": 0.93, "r²SCAN": 0.7}, "doubts_on_the_cross_section": "In HSE06 the capture releases over three times its relaxation energy, where one vibration gives far too little, and other routes usually take over. An attractive centre often captures much faster through its hydrogen-like states.", "direct_multiphonon_cross_section_at_300_K_cm²": {"HSE06": "under 1e-24", "DD-r²SCAN": "under 1e-24", "HISS": "under 1e-24", "r²SCAN": "under 1e-24"}, "in_HSE06": {"coupling_eV_per_u½Å": 0.018, "coupling_taken_at": "Mn_Si(-1)", "Sommerfeld_factor_at_300_K": 11.0}}, "agreement_between_methods": {"the_level_lies": {"in the gap's upper half": "HSE06, DD-r²SCAN, HISS and r²SCAN"}, "the_lower_barrier_on_the_curves_is": {"the electron's": "HSE06, DD-r²SCAN, HISS and r²SCAN"}, "the_electron's_capture_is": {"inverted": "HSE06, DD-r²SCAN, HISS and r²SCAN"}, "the_hole's_capture_is": {"inverted": "HSE06, DD-r²SCAN, HISS and r²SCAN"}, "range_of_λ_among_the_hybrids_as_percent_of_its_mean": 43}, "atoms_in_HSE06": {"orbital_that_takes_the_carrier": "By Löwdin's projections at x = 0.5 and one k-point, which can make like atoms differ, it has 28% on Ge4 (mostly p), 12% on Ge3 (mostly p) and 8% on Mn1 (mostly d), and 12% on the half of the atoms that is furthest from the defect.", "bonds_and_near_distances_that_change_most_Å_from_-1_to_-2": ["Ge3–Si1 2.412 → 2.372", "Ge4–Si2 2.412 → 2.372", "Ge4–Mn1 2.495 → 2.463", "Ge3–Mn1 2.494 → 2.463", "Si2–Ge6 2.415 → 2.386", "Ge5–Si1 2.415 → 2.386"], "columns": "atom | place at x = 0, in Å from the defect's middle | move to x = 1, in Å | moments at x = 0 and 1, in μB", "nearest_atoms": ["Mn1 | 0.00 0.00 0.00 | 0.00 0.04 0.00 | 4.24 4.42", "Ge1 | 1.42 -1.39 1.45 | 0.00 0.00 -0.03 | 0.03 0.05", "Ge2 | -1.42 -1.39 -1.45 | 0.00 0.00 0.03 | 0.03 0.05", "Ge3 | -1.38 1.53 1.40 | -0.04 -0.07 0.02 | -0.10 0.05", "Ge4 | 1.38 1.53 -1.41 | 0.04 -0.07 -0.02 | -0.10 0.05", "Si1 | -2.73 0.05 2.74 | -0.05 0.03 0.04 | -0.02 0.01", "Si2 | 2.73 0.05 -2.74 | 0.05 0.03 -0.04 | -0.02 0.01", "Ge5 | -4.14 1.41 4.14 | -0.04 0.00 0.04 | -0.02 0.01", "Ge6 | 4.14 1.41 -4.14 | 0.04 0.00 -0.04 | -0.02 0.01"]}, "curves_in_HSE06": {"columns": "x | Q in u½Å | the cell's energy in eV above its own minimum, of Mn_Si(-1) | of Mn_Si(-2). Brackets mark a point that the curve leaves out, as one charge's electrons are changing their state there or before it, and a dash one that wasn't obtained.", "points": ["-5.34 | -9.78 | 2.579 | (3.427)", "-3.89 | -7.11 | 1.392 | 2.179", "-2.54 | -4.66 | 0.600 | 1.167", "-1.25 | -2.29 | 0.145 | 0.474", "0.00 | 0.00 | 0.000 | 0.094", "0.25 | 0.46 | 0.006 | 0.053", "0.50 | 0.92 | 0.022 | 0.023", "0.75 | 1.37 | 0.049 | 0.006", "1.00 | 1.83 | (0.081) | 0.000", "2.23 | 4.07 | (0.221) | 0.138", "3.55 | 6.51 | – | 0.595", "4.93 | 9.03 | – | 1.394", "6.41 | 11.73 | – | 2.593"]}, "host_crystal": {"primitive_cell_Å": ["2.7734 -2.7734 0.0000", "-2.7734 0.0000 -2.7734", "2.7734 2.7734 0.0000"], "supercell_matrix": [[3, 6, 3], [3, 0, 3], [3, 0, -3]], "nearest_image_Å": 16.6, "means_over_directions_in_HSE06": {"optical_permittivity": 12.37, "static_permittivity": 12.4}, "masses_of_one_band_and_valley_in_HSE06": {"electron": {"density_of_states": 0.33, "harmonic_mean": 0.26}, "hole": {"density_of_states": 0.46, "harmonic_mean": 0.16}}}, "notes_on_the_results": {"notes_with_values_in_HSE06_unless_they_name_another_method": ["In HSE06 the carrier changes its orbital on the defect between the minima. The curves keep to one orbital, so barriers beyond that change are less sure."]}, "run_times": ["HSE06 relaxation and search for lower electronic states in our DFT code, 3 runs (216 atoms): 74 to 86 s each on one H200.", "HSE06 in our DFT code: both charges' relaxations, the points of both curves, and the searches for lower electronic states (216 atoms): 557 s on one H200.", "HSE06 relaxation of the perfect supercell, and band edges in the primitive cell, in our DFT code (216 atoms): 20 s on one H200.", "HSE06 electron–phonon couplings with the band edges in our DFT code (216 atoms): 205 s on one H200.", "DD-r²SCAN in our DFT code: both charges' relaxations, the points of both curves, and the searches for lower electronic states (216 atoms): 994 s on one H200.", "DD-r²SCAN relaxation of the perfect supercell, and band edges in the primitive cell, in our DFT code (216 atoms): 28 s on one H100.", "HISS in our DFT code: both charges' relaxations, the points of both curves, and the searches for lower electronic states (216 atoms): 687 s on one H200.", "HISS relaxation of the perfect supercell, and band edges in the primitive cell, in our DFT code (216 atoms): 24 s on one H200.", "r²SCAN in our DFT code: both charges' relaxations, the points of both curves, and the searches for lower electronic states (216 atoms): 3,659 s on 32 vCPUs (AMD EPYC).", "r²SCAN relaxation of the perfect supercell, and band edges in the primitive cell, in our DFT code (216 atoms): 160 s on 32 vCPUs (Intel Xeon)."]}